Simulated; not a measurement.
{"series": "Zr(CH3O)(MeCp)2(CH3)* → Zr(CH3O)(MeCp)2* + CH3* (MeCp is methylcyclopentadienyl, C6H7), on the clean faces of conductors", "what_changes": "the face", "about": "These values are gathered from the members' own records, and the series may have further members that aren't given here. A pair of members is compared in the methods that have both. The methods disagree on it if two put it in opposite orders, each by more than any stated margin, and it's otherwise too close to tell if one is within that margin. Signs are counted likewise. A percentage is null where the mean size is within the margin. Agreement between methods doesn't show that they're right.", "quantities": [{"quantity": "the reaction's energy, in eV", "methods_and_checks": ["Plane-wave PAW DFT. rev-vdW-DF2 made the structures and vibrations, from starts that learned potentials proposed, and r²SCAN+rVV10, optB88-vdW and RPBE are single points on those structures. optB88-vdW is close kin to rev-vdW-DF2, so their agreement shows little, and RPBE has no dispersion, so it binds large fragments too weakly. A star marks what is adsorbed. Each fragment is alone in its cell on a clean face, where a film that grows is crowded and rough. Energies are electronic, with no zero-point energy unless they say so. Against 9 binding energies of H, O and small molecules on Ru, Rh and Ir, derived from measurements, the mean absolute error was 0.33 eV (29% of the mean size) in rev-vdW-DF2, 0.49 (43%) in r²SCAN+rVV10, 0.33 (29%) in optB88-vdW and 0.29 (25%) in RPBE. In rev-vdW-DF2, all of them were too strong. RPBE's error is mostly that of NH₃ and two alkanes, which it binds too weakly or not at all. In rev-vdW-DF2, 7 differences between them of over 0.2 eV (0.61 on average) were 25% off, and 100% had the right sign. So rev-vdW-DF2 missed our pass mark (0.2 eV and 25%, with differences under 50% off and 85% right in sign). Trends between faces are barely tested. No measured case had a halogen, a precursor or a large ligand, or was on Mo or a compound. In all 26 whole reactions that were checked against tabulated enthalpies (of metal halides, carbonyls and RuO₄), all four methods put the way from the gaseous precursor to the film too far uphill, by a mean 1.6 to 1.9 eV a molecule (47% to 57% of the mean size). Their spread doesn't show this error, and how it's shared among the steps is unknown."], "members": [{"member": "D0₂₃-ZrAl₃(110)", "note": "Zr(CH3O)(MeCp)2(CH3)* is taken as it lands from the gas, with no full bond from its Zr to the slab. A form with one may be much lower, and may be the one in which it lands on another face.", "rev-vdW-DF2": -0.73, "r²SCAN+rVV10": -0.66, "optB88-vdW": -0.71, "RPBE": -0.73}, {"member": "ZrSi₂(021)", "note": "Zr(CH3O)(MeCp)2(CH3)* is taken as it lands from the gas, with no full bond from its Zr to the slab. A form with one may be much lower, and may be the one in which it lands on another face.", "rev-vdW-DF2": -1.16, "r²SCAN+rVV10": -1.2, "optB88-vdW": -1.1, "RPBE": -0.54}], "agreement": {"margin": 0.05, "all methods but RPBE": {"on_each_member's_sign": {"agree": 2, "disagree": 0}, "on_each_pair's_order": {"agree": 1, "disagree": 0}}, "all methods": {"on_each_member's_sign": {"agree": 2, "disagree": 0}, "on_each_pair's_order": {"agree": 0, "disagree": 1}}, "r²SCAN+rVV10 against rev-vdW-DF2": {"on_each_member's_sign": {"agree": 2, "disagree": 0}, "on_each_pair's_order": {"agree": 1, "disagree": 0}, "mean_difference": 0.015, "mean_absolute_difference_as_percent_of_the_mean_size": 5.8, "mean_absolute_difference_in_changes_between_members_as_percent_of_their_mean_size": 25.6}, "optB88-vdW against rev-vdW-DF2": {"on_each_member's_sign": {"agree": 2, "disagree": 0}, "on_each_pair's_order": {"agree": 1, "disagree": 0}, "mean_difference": 0.04, "mean_absolute_difference_as_percent_of_the_mean_size": 4.2, "mean_absolute_difference_in_changes_between_members_as_percent_of_their_mean_size": 9.3}, "RPBE against rev-vdW-DF2": {"on_each_member's_sign": {"agree": 2, "disagree": 0}, "on_each_pair's_order": {"agree": 0, "disagree": 1}, "mean_difference": 0.31, "mean_absolute_difference_as_percent_of_the_mean_size": 32.8, "mean_absolute_difference_in_changes_between_members_as_percent_of_their_mean_size": 144.2}}}, {"quantity": "the barrier, as the rise from the reactants to the highest of them, the top and the products, in eV", "methods_and_checks": ["Plane-wave PAW DFT. rev-vdW-DF2 made the structures and vibrations, from starts that learned potentials proposed, and r²SCAN+rVV10, optB88-vdW and RPBE are single points on those structures. optB88-vdW is close kin to rev-vdW-DF2, so their agreement shows little, and RPBE has no dispersion, so it binds large fragments too weakly. A star marks what is adsorbed. Each fragment is alone in its cell on a clean face, where a film that grows is crowded and rough. Energies are electronic, with no zero-point energy unless they say so. Against 15 barriers of small molecules on Ru, Rh, Ir and NiAl, derived from measurements (three are those of functionals that match molecular beams, one of them RPBE), the mean absolute error was 0.41 eV (46% of the mean size) in rev-vdW-DF2, 0.50 (55%) in r²SCAN+rVV10, 0.35 (39%) in optB88-vdW and 0.16 (18%) in RPBE. On average rev-vdW-DF2 put the 7 from the gas 0.56 eV (77%) too low, the 5 splittings on the surface 0.29 eV (31%) too low and the 3 recombinations 0.28 eV (22%) too high. In rev-vdW-DF2, 29 differences between them of over 0.2 eV (0.87 on average) were 58% off, and 86% had the right sign. So rev-vdW-DF2 missed our pass mark (0.2 eV and 25%, with differences under 50% off and 85% right in sign). RPBE met it. Trends between faces are barely tested. No measured case had a halogen, a precursor or a large ligand, or was on Mo or a silicide. In all 26 whole reactions that were checked against tabulated enthalpies (of metal halides, carbonyls and RuO₄), all four methods put the way from the gaseous precursor to the film too far uphill, by a mean 1.6 to 1.9 eV a molecule (47% to 57% of the mean size). Their spread doesn't show this error, and how it's shared among the steps is unknown."], "members": [{"member": "D0₂₃-ZrAl₃(110)", "note": "Zr(CH3O)(MeCp)2(CH3)* is taken as it lands from the gas, with no full bond from its Zr to the slab. A form with one may be much lower, and may be the one in which it lands on another face.", "rev-vdW-DF2": 0.44, "r²SCAN+rVV10": 0.48, "optB88-vdW": 0.47, "RPBE": 0.58}, {"member": "ZrSi₂(021)", "note": "On the lowest proposed path DFT couldn't converge this step's saddle, so the barrier is only an estimate, which may be too high or too low. Zr(CH3O)(MeCp)2(CH3)* is taken as it lands from the gas, with no full bond from its Zr to the slab. A form with one may be much lower, and may be the one in which it lands on another face.", "rev-vdW-DF2": 0.29, "r²SCAN+rVV10": 0.37, "optB88-vdW": 0.25, "RPBE": 0.01}], "agreement": {"margin": 0.05, "all methods but RPBE": {"on_each_member's_sign": {"agree": 2, "disagree": 0}, "on_each_pair's_order": {"agree": 1, "disagree": 0}}, "all methods": {"on_each_member's_sign": {"agree": 1, "disagree": 0, "too_close_to_tell": 1}, "on_each_pair's_order": {"agree": 1, "disagree": 0}}, "r²SCAN+rVV10 against rev-vdW-DF2": {"on_each_member's_sign": {"agree": 2, "disagree": 0}, "on_each_pair's_order": {"agree": 1, "disagree": 0}, "mean_difference": 0.06, "mean_absolute_difference_as_percent_of_the_mean_size": 16.4, "mean_absolute_difference_in_changes_between_members_as_percent_of_their_mean_size": 26.7}, "optB88-vdW against rev-vdW-DF2": {"on_each_member's_sign": {"agree": 2, "disagree": 0}, "on_each_pair's_order": {"agree": 1, "disagree": 0}, "mean_difference": -0.005, "mean_absolute_difference_as_percent_of_the_mean_size": 9.6, "mean_absolute_difference_in_changes_between_members_as_percent_of_their_mean_size": 46.7}, "RPBE against rev-vdW-DF2": {"on_each_member's_sign": {"agree": 1, "disagree": 0, "too_close_to_tell": 1}, "on_each_pair's_order": {"agree": 1, "disagree": 0}, "mean_difference": -0.07, "mean_absolute_difference_as_percent_of_the_mean_size": 57.5, "mean_absolute_difference_in_changes_between_members_as_percent_of_their_mean_size": 280.0}}}]}